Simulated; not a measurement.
{"series": "Responses to fields and strains: AlN with 8 X on cation sites and 8 Ti on cation sites, in a cell of 48 formula units, as a film at -2% strain", "what_changes": "the element X", "about": "These values are gathered from the members' own records, and the series may have further members that aren't given here. A pair of members is compared in the methods that have both. The methods disagree on it if two put it in opposite orders, each by more than any stated margin, and it's otherwise too close to tell if one is within that margin. Signs are counted likewise. A percentage is null where the mean size is within the margin. Agreement between methods doesn't show that they're right.", "quantities": [{"quantity": "the wurtzite phase's static permittivity along c", "methods_and_checks": ["DFT, for one domain at 0 K, from structures that the learned potential PET-MAD proposed. Each functional has its own relaxations. Against measurements, the static permittivity of stress-free cells in r²SCAN+rVV10 had errors of −35 to +15% (9 values) in AlN and its alloys."], "members": [{"member": "Mg", "r²SCAN+rVV10": 10.88, "r²SCAN": 10.92, "PBEsol": 11.72, "LDA": 11.47}, {"member": "Ca", "r²SCAN+rVV10": 12.16, "r²SCAN": 12.35, "PBEsol": 12.97, "LDA": 12.62}, {"member": "Zn", "r²SCAN+rVV10": 11.46, "r²SCAN": 11.52, "PBEsol": 12.33, "LDA": 12.04}], "agreement": {"margin": 0.05, "all methods": {"on_each_member's_sign": {"agree": 3, "disagree": 0}, "on_each_pair's_order": {"agree": 3, "disagree": 0}}, "r²SCAN against r²SCAN+rVV10": {"on_each_member's_sign": {"agree": 3, "disagree": 0}, "on_each_pair's_order": {"agree": 3, "disagree": 0}, "mean_difference": 0.0967, "mean_absolute_difference_as_percent_of_the_mean_size": 0.8, "mean_absolute_difference_in_changes_between_members_as_percent_of_their_mean_size": 11.7}, "PBEsol against r²SCAN+rVV10": {"on_each_member's_sign": {"agree": 3, "disagree": 0}, "on_each_pair's_order": {"agree": 3, "disagree": 0}, "mean_difference": 0.84, "mean_absolute_difference_as_percent_of_the_mean_size": 7.3, "mean_absolute_difference_in_changes_between_members_as_percent_of_their_mean_size": 4.7}, "LDA against r²SCAN+rVV10": {"on_each_member's_sign": {"agree": 3, "disagree": 0}, "on_each_pair's_order": {"agree": 3, "disagree": 0}, "mean_difference": 0.543, "mean_absolute_difference_as_percent_of_the_mean_size": 4.7, "mean_absolute_difference_in_changes_between_members_as_percent_of_their_mean_size": 10.2}}}, {"quantity": "the wurtzite phase's e33, in C/m²", "methods_and_checks": ["DFT, for one domain at 0 K, from structures that the learned potential PET-MAD proposed. Each functional has its own relaxations. Against measurements, the constants e of stress-free cells in r²SCAN+rVV10 had errors of −13 to +24% (14 values) in AlN and its alloys."], "members": [{"member": "Mg", "r²SCAN+rVV10": 1.34, "r²SCAN": 1.28, "PBEsol": 1.4, "LDA": 1.5}, {"member": "Ca", "r²SCAN+rVV10": 1.13, "r²SCAN": 1.04, "PBEsol": 1.21, "LDA": 1.33}, {"member": "Zn", "r²SCAN+rVV10": 1.1, "r²SCAN": 1.04, "PBEsol": 1.16, "LDA": 1.25}], "agreement": {"margin": 0.015, "all methods": {"on_each_member's_sign": {"agree": 3, "disagree": 0}, "on_each_pair's_order": {"agree": 2, "disagree": 0, "too_close_to_tell": 1}}, "r²SCAN against r²SCAN+rVV10": {"on_each_member's_sign": {"agree": 3, "disagree": 0}, "on_each_pair's_order": {"agree": 2, "disagree": 0, "too_close_to_tell": 1}, "mean_difference": -0.07, "mean_absolute_difference_as_percent_of_the_mean_size": 5.9, "mean_absolute_difference_in_changes_between_members_as_percent_of_their_mean_size": 12.5}, "PBEsol against r²SCAN+rVV10": {"on_each_member's_sign": {"agree": 3, "disagree": 0}, "on_each_pair's_order": {"agree": 3, "disagree": 0}, "mean_difference": 0.0667, "mean_absolute_difference_as_percent_of_the_mean_size": 5.6, "mean_absolute_difference_in_changes_between_members_as_percent_of_their_mean_size": 8.3}, "LDA against r²SCAN+rVV10": {"on_each_member's_sign": {"agree": 3, "disagree": 0}, "on_each_pair's_order": {"agree": 3, "disagree": 0}, "mean_difference": 0.17, "mean_absolute_difference_as_percent_of_the_mean_size": 14.3, "mean_absolute_difference_in_changes_between_members_as_percent_of_their_mean_size": 20.8}}}, {"quantity": "the wurtzite phase's d33 with its plane clamped, in pm/V", "methods_and_checks": ["DFT, for one domain at 0 K, from structures that the learned potential PET-MAD proposed. Each functional has its own relaxations. Against measurements, the constants d of stress-free cells in r²SCAN+rVV10 had errors of −22 to +28% (9 values) in AlN and its alloys."], "members": [{"member": "Mg", "r²SCAN+rVV10": 4.19, "r²SCAN": 4.0, "PBEsol": 4.75, "LDA": 4.9}, {"member": "Ca", "r²SCAN+rVV10": 3.99, "r²SCAN": 3.68, "PBEsol": 4.62, "LDA": 4.84}, {"member": "Zn", "r²SCAN+rVV10": 3.11, "r²SCAN": 2.93, "PBEsol": 3.51, "LDA": 3.6}], "agreement": {"margin": 0.05, "all methods": {"on_each_member's_sign": {"agree": 3, "disagree": 0}, "on_each_pair's_order": {"agree": 3, "disagree": 0}}, "r²SCAN against r²SCAN+rVV10": {"on_each_member's_sign": {"agree": 3, "disagree": 0}, "on_each_pair's_order": {"agree": 3, "disagree": 0}, "mean_difference": -0.227, "mean_absolute_difference_as_percent_of_the_mean_size": 6.0, "mean_absolute_difference_in_changes_between_members_as_percent_of_their_mean_size": 12.0}, "PBEsol against r²SCAN+rVV10": {"on_each_member's_sign": {"agree": 3, "disagree": 0}, "on_each_pair's_order": {"agree": 3, "disagree": 0}, "mean_difference": 0.53, "mean_absolute_difference_as_percent_of_the_mean_size": 14.1, "mean_absolute_difference_in_changes_between_members_as_percent_of_their_mean_size": 21.3}, "LDA against r²SCAN+rVV10": {"on_each_member's_sign": {"agree": 3, "disagree": 0}, "on_each_pair's_order": {"agree": 3, "disagree": 0}, "mean_difference": 0.683, "mean_absolute_difference_as_percent_of_the_mean_size": 18.2, "mean_absolute_difference_in_changes_between_members_as_percent_of_their_mean_size": 33.3}}}, {"quantity": "the wurtzite phase's thickness coupling kt², in %", "methods_and_checks": ["DFT, for one domain at 0 K, from structures that the learned potential PET-MAD proposed. Each functional has its own relaxations. Against measurements, the coupling of stress-free cells in r²SCAN+rVV10 had errors of −4 to +94% (7 values) in AlN and its alloys."], "members": [{"member": "Mg", "r²SCAN+rVV10": 5.5, "r²SCAN": 5.0, "PBEsol": 6.0, "LDA": 6.7}, {"member": "Ca", "r²SCAN+rVV10": 4.0, "r²SCAN": 3.4, "PBEsol": 4.7, "LDA": 5.4}, {"member": "Zn", "r²SCAN+rVV10": 3.3, "r²SCAN": 2.9, "PBEsol": 3.6, "LDA": 4.0}], "agreement": {"margin": 0.15, "all methods": {"on_each_member's_sign": {"agree": 3, "disagree": 0}, "on_each_pair's_order": {"agree": 3, "disagree": 0}}, "r²SCAN against r²SCAN+rVV10": {"on_each_member's_sign": {"agree": 3, "disagree": 0}, "on_each_pair's_order": {"agree": 3, "disagree": 0}, "mean_difference": -0.5, "mean_absolute_difference_as_percent_of_the_mean_size": 11.7, "mean_absolute_difference_in_changes_between_members_as_percent_of_their_mean_size": 9.1}, "PBEsol against r²SCAN+rVV10": {"on_each_member's_sign": {"agree": 3, "disagree": 0}, "on_each_pair's_order": {"agree": 3, "disagree": 0}, "mean_difference": 0.5, "mean_absolute_difference_as_percent_of_the_mean_size": 11.7, "mean_absolute_difference_in_changes_between_members_as_percent_of_their_mean_size": 18.2}, "LDA against r²SCAN+rVV10": {"on_each_member's_sign": {"agree": 3, "disagree": 0}, "on_each_pair's_order": {"agree": 3, "disagree": 0}, "mean_difference": 1.1, "mean_absolute_difference_as_percent_of_the_mean_size": 25.8, "mean_absolute_difference_in_changes_between_members_as_percent_of_their_mean_size": 31.8}}}, {"quantity": "the wurtzite phase's C33, in GPa", "methods_and_checks": ["DFT, for one domain at 0 K, from structures that the learned potential PET-MAD proposed. Each functional has its own relaxations. Against measurements, the stiffness of stress-free cells in r²SCAN+rVV10 had errors of −16 to +14% (19 values) in AlN and its alloys."], "members": [{"member": "Mg", "r²SCAN+rVV10": 319.0, "r²SCAN": 319.0, "PBEsol": 294.0, "LDA": 305.0}, {"member": "Ca", "r²SCAN+rVV10": 283.0, "r²SCAN": 281.0, "PBEsol": 263.0, "LDA": 274.0}, {"member": "Zn", "r²SCAN+rVV10": 354.0, "r²SCAN": 353.0, "PBEsol": 331.0, "LDA": 347.0}], "agreement": {"margin": 1.5, "all methods": {"on_each_member's_sign": {"agree": 3, "disagree": 0}, "on_each_pair's_order": {"agree": 3, "disagree": 0}}, "r²SCAN against r²SCAN+rVV10": {"on_each_member's_sign": {"agree": 3, "disagree": 0}, "on_each_pair's_order": {"agree": 3, "disagree": 0}, "mean_difference": -1.0, "mean_absolute_difference_as_percent_of_the_mean_size": 0.3, "mean_absolute_difference_in_changes_between_members_as_percent_of_their_mean_size": 2.8}, "PBEsol against r²SCAN+rVV10": {"on_each_member's_sign": {"agree": 3, "disagree": 0}, "on_each_pair's_order": {"agree": 3, "disagree": 0}, "mean_difference": -22.7, "mean_absolute_difference_as_percent_of_the_mean_size": 7.1, "mean_absolute_difference_in_changes_between_members_as_percent_of_their_mean_size": 7.0}, "LDA against r²SCAN+rVV10": {"on_each_member's_sign": {"agree": 3, "disagree": 0}, "on_each_pair's_order": {"agree": 3, "disagree": 0}, "mean_difference": -10.0, "mean_absolute_difference_as_percent_of_the_mean_size": 3.1, "mean_absolute_difference_in_changes_between_members_as_percent_of_their_mean_size": 9.9}}}]}